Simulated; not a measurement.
{"formula": "TaGa3", "space_group": "I4/mmm", "property": "electron–phonon coupling and superconductivity", "method": {"name": "Harmonic phonons and their coupling to the electrons by linear response in r²SCAN, without spin–orbit coupling, and then the isotropic Eliashberg equations, with an assumed μ* of 0.13, the conventional value (arXiv:cond-mat/9604124), which we take at the phonons' root mean square energy", "program": "dft", "known_error": "In our tests on 39 superconductors it gave 0.3 to 5.5 times the measured transition temperature, and typically 1.3 times, on 20 its λ was typically 1.5 times the value inferred from experiment, and a few metals that hardly superconduct, or don't, got transitions of up to 12 K."}, "notes": ["The mesh of phonons stands for a supercell 11 Å wide. The electrons' smearing of 0.4 eV, with which the phonons were calculated, can hide a weak charge-density wave. For the sums over the Fermi surface, the phonons and their coupling were interpolated onto a much denser mesh.", "Spin–orbit coupling is left out, which may matter with Ta.", "A transition temperature of zero means that none was found down to 0.1 K."], "caution": "Some of these results are doubtful; see the notes after them.", "structure": {"cell": {"a": 3.789, "c": 8.668}, "sites": [["Ta", "2a", 0, 0, 0], ["Ga", "2b", 0, 0, 0.5], ["Ga", "4d", 0, 0.5, 0.25]], "relaxed_in": "r²SCAN", "starting_structure": "a calculated one from the Materials Project"}, "values": {"electron_phonon_coupling_lambda": 0.16, "lambda_by_the_element_that_moves": {"Ta": 0.05, "Ga": 0.11}, "three_lowest_branches_share_of_lambda_percent": 31, "most_strongly_coupled_share_of_the_zone_that_gives_half_of_lambda_percent": 13, "superconducting_temperature_K": 0.0, "superconducting_temperature_at_other_mu_star_K": {"0.10": 0, "0.16": 0}, "superconducting_temperature_anisotropic_K": 0.0, "sommerfeld_coefficient_with_phonon_enhancement_mJ_per_K2_per_mol_of_formula_units": 1.8, "states_of_both_spins_at_fermi_level_per_eV_per_atom": 0.16, "plasma_energy_eV": 2.5, "root_mean_square_fermi_speed_1e6_m_per_s": 0.47, "coupling_weighted_logarithmic_mean_phonon_energy_meV": 16, "coupling_weighted_root_mean_square_phonon_energy_meV": 18, "lambda_times_mean_square_phonon_energy_meV2": 54, "phonon_energy_below_which_half_of_lambda_lies_meV": 16, "highest_phonon_energy_meV": 30}, "ground_state": {"method": "r²SCAN", "program": "dft", "energy_above_hull_meV_per_atom": 5, "magnetic_order": "none"}, "notes_on_the_results": {"notes": ["With an eighth of the points on the mesh for the Fermi surface, λ comes out 1% higher. The full mesh's density of states is within 3% of the converged one. The phonons' own mesh wasn't refined. The phonons were calculated directly at none of the wavevectors that would double the primitive cell, so an instability there could be missed."]}, "run_times": {"this_property": ["r²SCAN single point (4 atoms, 147 k-points): 5 s on 4 vCPUs (Intel Xeon Platinum 8488C).", "r²SCAN relaxation, 2 runs (4 atoms): 5 s (600 k-points, 3 steps) and 23 s (3,888 k-points, 2 steps) on 4 vCPUs (Intel Xeon).", "r²SCAN DFPT electron–phonon coupling with its ground state, Boltzmann resistivity and Eliashberg equations (4 atoms, 9×9×9 k-mesh, 3×3×3 q-mesh, 22×22×22 fine k- and q-mesh): 13 min on 16 vCPUs (Intel Xeon).", "Together these used 3.4 vCPU-hours."]}}